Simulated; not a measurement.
{"formula": "CsAlP2Se6S", "space_group": "C2", "property": "relaxed structure and formation energy", "method": {"name": "r²SCAN+rVV10", "program": "dft"}, "notes": ["The hull is built from a list of measured and predicted phases of these elements, in the same method. Most of those were relaxed by a learned potential and then loosely by DFT, which in a few left the potential's cell as it was.", "A label such as Se1 counts that element's sites, in the structure's order.", "Our list of phases has no other structure of this formula, so none was compared.", "The gap in r²SCAN+rVV10 is typically 20 to 30% too narrow, by our tests."], "structure": {"cell": {"a": 8.957, "b": 10.171, "c": 6.819, "beta": 98.35}, "sites": [["Cs", "2a", 0, 0, 0], ["Al", "2b", 0, 0.5657, 0.5], ["P", "4c", 0.1961, 0.2173, 0.5725], ["Se", "4c", 0.1409, 0.3927, 0.7307], ["Se", "4c", 0.1599, 0.5881, 0.2239], ["Se", "4c", 0.1847, 0.7367, 0.6838], ["S", "2b", 0, 0.0945, 0.5]], "relaxed_in": "r²SCAN+rVV10", "before_relaxation": {"source": "a calculated one from the Open Quantum Materials Database", "space_group": "C2", "cell": {"a": 9.048, "b": 10.387, "c": 7.14, "beta": 97.38}, "sites": [["Cs", "2a", 0, 0, 0], ["Al", "2b", 0, 0.5773, 0.5], ["P", "4c", 0.196, 0.2295, 0.569], ["Se", "4c", 0.1441, 0.4074, 0.7173], ["Se", "4c", 0.1645, 0.6003, 0.2343], ["Se", "4c", 0.1797, 0.7439, 0.6782], ["S", "2b", 0, 0.1102, 0.5]]}}, "values": {"formation_energy_eV_per_atom": -0.593, "energy_above_hull_meV_per_atom": 7, "cohesive_energy_eV_per_atom": 3.4, "band_gap_eV": 1.92, "gap_is_direct": false, "least_direct_gap_eV": 1.94, "density_g_per_cm3": 3.93, "volume_Å3_per_atom": 27.94, "magnetic_order": "none", "dimensions_of_bonding": 3, "is_polar": true, "nearest_neighbours_Å": {"P–S": 2.15, "P–Se": 2.18, "Al–Se": 2.54, "Cs–S": 3.54}, "neighbours": {"Cs": "2 S at 3.54 Å and 8 Se at 3.63 to 4.08 Å [4 more Se at 4.62 to 4.65 Å]", "Al": "6 Se (2 at 2.54, 2 at 2.57 and 2 at 2.59 Å) [AlSe₆ octahedron, angles 84 to 104°]", "P": "1 S at 2.15 Å and 3 Se (2 at 2.18 and 1 at 2.19 Å)", "Se1 and Se2": "1 P at 2.18 to 2.19 Å, 1 Al at 2.54 to 2.57 Å (P–Se–Al 86 to 113°) and 1 Cs at 3.63 to 3.71 Å", "Se3": "1 P at 2.18 Å, 1 Al at 2.59 Å (P–Se–Al 85°) and 2 Cs at 3.95 and 4.08 Å", "S": "2 P at 2.15 Å (109° apart) and 2 Cs at 3.54 Å"}, "shortest_distances_of_other_pairs_Å": {"Cs–P": 4.24}, "lowest_mixture_of_other_formulas": [{"formula": "CsAlP2Se7", "space_group": "C2", "share_of_atoms": 0.857, "formation_energy_eV_per_atom": -0.568, "structure_is_from": "OQMD"}, {"formula": "CsAlP2S7", "space_group": "C2", "share_of_atoms": 0.143, "formation_energy_eV_per_atom": -0.786, "structure_is_from": "OQMD"}], "energy_above_that_mixture_meV_per_atom": 7}, "notes_on_the_results": {"notes": ["DFT reaches this structure both by itself and after a learned potential has taken the relaxation's first steps. No distortion of lower symmetry was looked for, except any that an order of spins or orbitals brings, so the crystal may be unstable against one.", "Through its 6 Se, Al shares edges with 2 P, and corners with 2 P. Through its 3 Se and 1 S, P shares an edge with 1 Al, and corners with 1 Al and 1 P (P–S–P 109°). That count leaves out Cs.", "The formation energy is relative to bcc Cs, fcc Al, black P (measured enthalpies usually start from red P or else from white P, which lies higher), trigonal Se and orthorhombic S₈.", "No moments survive from a start with parallel spins.", "The band gap is indirect, from a point near k = (0.21, 0, −0.27) to Γ. At their nearest, the two edges' k-points lie 0.28 Å⁻¹ apart. The least direct gap lies at Γ. Here k is in the reciprocal axes of the conventional cell."], "on_the_method": {"known_error": "On compounds with a large volume per atom in our tests, it missed measured formation enthalpies by 0.06 eV per atom and volumes by 1.7% on average. Its competing phases and elements may have used any of our builds. Put on one zero, their energies agreed within 0.13 meV per atom in nine of ten, but about one magnetic run in fifty ended in another state."}}, "run_times": {"relaxation_and_ground_state": ["The learned potential PET-MAD, first guess at the structure, which DFT may not use (11 atoms): 18 s on 4 vCPUs (Intel Xeon).", "r²SCAN+rVV10 single point, 2 runs (11 atoms, spin-polarised): 32 s (32 k-points) and 50 s (36 k-points) on 4 vCPUs (Intel Xeon).", "r²SCAN+rVV10 single point (11 atoms, 147 k-points): 11 s on 16 vCPUs (Intel Xeon).", "r²SCAN+rVV10 relaxation, 2 runs (11 atoms): 12 s (24 k-points, 6 steps) and 20 s (36 k-points, 7 steps) on 16 vCPUs (Intel Xeon).", "r²SCAN+rVV10 single point with band energies (11 atoms, 36 k-points, bands at 73 k-points): 12 s on 16 vCPUs (Intel Xeon).", "r²SCAN+rVV10 single point with band energies, 2 runs (11 atoms, 36 k-points): 13 s (bands at 18 k-points) and 18 s (bands at 11 k-points) on 4 vCPUs.", "Together these used 23 vCPU-minutes."]}}